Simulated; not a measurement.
{"formula": "SrPt2S4", "space_group": "P2_1/m", "property": "surface energy and band edges", "of": {"face": "(0 1 0)", "termination": "half a plane of PtS2, with SrPtS2 at 1.72 Å beneath it as cut"}, "method": {"name": "r²SCAN on a slab, with HSE06 for the band edges that are marked so", "program": "dft", "known_error": "In our tests on ten faces, ionisation energies were on average 0.4 eV off in HSE06 and 0.8 in r²SCAN, and up to 1.1 and 1.7 too low (MgO), and seven faces' affinities 0.3 and 0.4 eV off on average, and up to 0.9 and 1.2; the surface energy is untested."}, "notes": ["The band edges given are the crystal's own.", "The surface stress is rough: in our test on one face of a metal, it went from 0.8 to 1.9 N/m with the mesh and the thickness.", "The cut leaves half of one plane on each side, and a face that ends in a whole plane can have very different values.", "The cut breaks 9.1 Sr–S (3.10 to 3.50 Å) and 6.8 Pt–S (2.32 to 2.33 Å) bonds per nm², for the two new faces together.", "The slab is bare and stoichiometric. A learned potential (PET-OMat) chose its cut and starting positions, from which r²SCAN relaxed it, with its middle held. A reconstruction may have been missed.", "The values leave out spin–orbit coupling.", "The remaining notes are on the crystal's structure and ground state.", "The gap in r²SCAN is typically 20 to 30% too narrow, by our tests."], "caution": "Some of these results are doubtful; see the notes after them.", "values": {"surface_energy_J_per_m2": 0.93, "ionisation_energy_eV": 5.86, "electron_affinity_eV": 4.53, "ionisation_energy_hse06_eV": 6.45, "electron_affinity_hse06_eV": 4.43, "work_function_eV": 5.27, "gap_at_face_eV": 0.0, "tensile_surface_stress_averaged_over_directions_N_per_m": 0.5, "outer_atoms_move_out_from_slab_middle_A": {"S": {"least": -0.12, "greatest": 0.15}, "Pt": -0.28}}, "structure": {"cell": {"a": 6.748, "b": 6.879, "c": 6.829, "beta": 107.94}, "sites": [["Sr", "2e", 0.294, 0.25, 0.5018], ["Pt", "2a", 0, 0, 0], ["Pt", "2e", 0.5105, 0.25, 0.0013], ["S", "2e", 0.0232, 0.25, 0.7789], ["S", "2e", 0.7966, 0.25, 0.4902], ["S", "4f", 0.3602, 0.0075, 0.1449]], "relaxed_in": "r²SCAN", "starting_structure": "a guess, made by putting other elements into a known structure and scaling its cell", "slab": {"atoms": 84, "thickness_A": 20.6, "surface_cell": {"a": 6.75, "b": 13.24, "gamma": 101.1}}}, "ground_state": {"method": "r²SCAN", "program": "dft", "energy_above_hull_meV_per_atom": 80, "magnetic_order": "none"}, "notes_on_the_results": {"notes": ["Relaxing forms new Pt–S bonds of 2.25 Å in place of severed ones.", "It moves Pt atoms by up to 1.7 Å, so the values are of a face that has rearranged, and may no longer end as it was cut.", "The face has states of its own at the Fermi level. Moments or a larger reconstruction could open a gap and lower the energy.", "HSE06 was run on a mesh that is coarse for a slab with no gap, so its band edges are less sure.", "Another cut of this face gives 0.93 J/m²."]}, "run_times": {"this_property": ["The learned potential PET-OMat, first guess at the structure, which DFT may not use (14 atoms): 9 s on 4 vCPUs (AMD EPYC).", "The learned potential PET-OMat, screening and relaxations of candidate slabs, 3 runs (at most 128 atoms): from 2.3 min (1 face) to 13 min (14 faces) on 16 vCPUs (AMD EPYC), summing to 19 min.", "r²SCAN relaxation in a fixed cell, 9 runs (cell with vacuum): from 23 s (28 atoms, 9 k-points, 6 steps) to 4.7 min (84 atoms, 18 k-points, 7 steps) on 16 vCPUs (Intel Xeon), summing to 16 min.", "r²SCAN single point, 6 runs: from 13 s (14 atoms, 36 k-points) to 51 s (28 atoms, 9 k-points, cell with vacuum) on 4 vCPUs (Intel Xeon), summing to 3.0 min.", "r²SCAN single point, 16 runs: from 11 s (14 atoms, 150 k-points) to 3.8 min (84 atoms, 45 k-points, cell with vacuum) on 16 vCPUs (Intel Xeon), summing to 22 min.", "r²SCAN single point with band energies, 4 runs (cell with vacuum): from 45 s (42 atoms, 9 k-points, bands at 16 k-points) to 6.0 min (84 atoms, 45 k-points, bands at 17 k-points) on 16 vCPUs (Intel Xeon), summing to 11 min.", "r²SCAN single point with band energies, 2 runs (14 atoms, bands at 1 k-point): 12 s (3×3×3 k-mesh) and 18 s (48 k-points) on 4 vCPUs (Intel Xeon).", "HSE06 single point with band energies (14 atoms, 48 k-points, bands at 1 k-point): 27 s on 16 vCPUs (Intel Xeon).", "HSE06 single point, 4 runs (cell with vacuum): from 45 s (28 atoms, 4 k-points) to 8.3 min (56 atoms, 6 k-points) on 16 vCPUs (Intel Xeon), summing to 18 min.", "Together these used 23 vCPU-hours.", "These runs were for 5 cuts of its faces together."]}}